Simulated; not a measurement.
{"formula": "LiBaAs", "space_group": "P-6m2", "property": "effective masses", "method": {"name": "r²SCAN+rVV10 without spin–orbit coupling or phonons, as the bare bands' conductivity masses, averaged over each edge's carriers at 300 K", "program": "The DFT code and BoltzTraP2 26.3.1", "known_error": "In our tests against HSE06 with spin–orbit coupling, r²SCAN's mean masses were 8% off for the electrons of 12 semiconductors and 13% off for the holes of nine, which were mostly too light."}, "notes": ["A carrier's mass is the harmonic mean over directions.", "The distance to the next band is the least at one k-point, among the states within 0.1 eV of the edge.", "The remaining notes are on the crystal's structure and ground state.", "A real form can lie above another if it is made at high pressure or temperature. DFT can also misrank two forms, as r²SCAN puts rutile above anatase, and hcp Co above bcc."], "caution": "The crystal's structure or ground state is in some doubt; see the notes after the results.", "values": {"electron_mass_mₑ": 0.22, "electron_masses_by_direction_mₑ": {"in the ab plane": 0.56, "along c": 0.098}, "electron_density_of_states_mass_mₑ": 0.29, "effective_density_of_conduction_states_at_300_K_per_cm3": 4e+18, "conduction_bottom_at": "Γ", "distance_to_the_next_conduction_band_eV": 1.62, "hole_mass_mₑ": 0.28, "hole_masses_by_direction_mₑ": {"in the ab plane": 1.5, "along c": 0.11}, "hole_density_of_states_mass_mₑ": 0.57, "effective_density_of_valence_states_at_300_K_per_cm3": 1.1e+19, "valence_top_at": "Γ", "distance_to_the_next_valence_band_eV": 0.41}, "structure": {"cell": {"a": 4.506, "c": 4.571}, "sites": [["Li", "1a", 0, 0, 0], ["Ba", "1d", "1/3", "2/3", 0.5], ["As", "1e", "2/3", "1/3", 0]], "relaxed_in": "r²SCAN+rVV10", "starting_structure": "a calculated one from the Materials Project"}, "ground_state": {"method": "r²SCAN+rVV10", "program": "dft", "energy_above_hull_meV_per_atom": 44, "magnetic_order": "none"}, "notes_on_the_results": {"notes": ["The remaining notes are on the crystal's structure and ground state.", "The crystal lies 44 meV per atom above another structure of this formula, one built by analogy with a form of LiBaP, in space group P6_3/mmc.", "At its size, the gap in r²SCAN+rVV10 is typically 20 to 40% too narrow, by our tests, and can be under half the real one."]}, "run_times": {"this_property": ["r²SCAN+rVV10 single point with band energies, 6 runs (3 atoms, 7×7×7 k-mesh): from 9 s (bands at 136 k-points) to 11 s (bands at 60 k-points) on 4 vCPUs (AMD EPYC), summing to 58 s.", "BoltzTraP2, band interpolation and Boltzmann transport (3 atoms, 4 bands, 402 irreducible k-points): 35 s on 4 vCPUs (Intel Xeon).", "Together these used 6.2 vCPU-minutes."]}}